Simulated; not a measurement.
{"formula": "ZrAu2", "space_group": "I4/mmm", "property": "surface energy and work function", "of": {"face": "(1 0 1)", "terminations": ["Zr, with Au at 1.10 Å beneath it as cut", "Au, with Au at 1.11 Å beneath it as cut"]}, "method": {"name": "r²SCAN on a slab", "program": "dft", "known_error": "In our r²SCAN tests on four faces of Fe and Ni, work functions were 0.25 to 1.0 eV too low, and Fe's mean surface energy matched measurement; other magnets' are untested."}, "notes": ["The slab was started in the crystal's magnetic order, and no other was tried at the face.", "The surface stress is rough: in our test on one face of a metal, it went from 0.8 to 1.9 N/m with the mesh and the thickness.", "The cut breaks 29.4 Zr–Au (2.93 Å), 11.8 Au–Au (2.91 Å) and 5.9 Zr–Zr (3.57 Å) bonds per nm², for the two new faces together.", "The slab's two sides differ, so its energy and stress are their means, and any pair of numbers is in the order of the terminations.", "The slab is bare and stoichiometric. A learned potential (PET-OMat) chose its cut and starting positions, from which r²SCAN relaxed it, with its middle held. A reconstruction may have been missed, and no other thickness was tried.", "The values leave out spin–orbit coupling."], "caution": "The crystal's structure or ground state is in some doubt; see the notes after the results.", "values": {"mean_surface_energy_J_per_m2": 1.8, "work_function_eV": [3.41, 4.55], "mean_tensile_surface_stress_averaged_over_directions_N_per_m": 0.9, "outer_atoms_move_out_from_slab_middle_A": [{"Zr": -0.25}, {"Au": -0.17}]}, "structure": {"cell": {"a": 3.572, "c": 8.819}, "sites": [["Zr", "2a", 0, 0, 0], ["Au", "4e", 0, 0, 0.3317]], "relaxed_in": "r²SCAN", "starting_structure": "a calculated one from the Materials Project", "slab": {"atoms": 24, "thickness_A": 13.2, "surface_cell": {"a": 3.57, "b": 9.52, "gamma": 90.0}}}, "ground_state": {"method": "r²SCAN", "program": "dft", "energy_above_hull_meV_per_atom": 0, "magnetic_order": "antiferromagnetic", "kind_of_order_is_decided_in_this_method": false}, "notes_on_the_results": {"notes": ["Another cut of this face gives 1.77 J/m², as the mean of its two sides.", "Another cut of this face gives 1.8 J/m².", "The remaining notes are on the crystal's structure and ground state.", "The magnetic order is undecided, since the lowest states are too close to rank with confidence. DFT often gives a metal weak moments that the real one lacks, so this one's may not be real."]}, "run_times": {"this_property": ["The learned potential PET-OMat, first guess at the structure, which DFT may not use (6 atoms): 9 s on 4 vCPUs (AMD EPYC).", "The learned potential PET-OMat, screening and relaxations of candidate slabs, 3 runs (at most 96 atoms): from 14 s (1 face) to 68 s (12 faces) on 16 vCPUs (Intel Xeon), summing to 1.8 min.", "r²SCAN relaxation in a fixed cell, 6 runs (spin-polarised, cell with vacuum): from 49 s (12 atoms, 121 k-points, 6 steps) to 10 min (48 atoms, 24 k-points, 6 steps) on 16 vCPUs (AMD EPYC), summing to 17 min.", "r²SCAN single point, 9 runs (spin-polarised): from 13 s (6 atoms, 2,048 k-points) to 7.8 min (48 atoms, 48 k-points, cell with vacuum) on 16 vCPUs (AMD EPYC), summing to 15 min.", "Together these used 8.9 vCPU-hours.", "These runs were for 5 cuts of its faces together."]}}